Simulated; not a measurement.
{"formula": "Tl2HgSiSe4", "space_group": "I-42m", "property": "electronic permittivity and Born charges", "method": {"name": "HSE06 perturbation theory, with the ions held, on the structure from r²SCAN+rVV10", "program": "dft", "known_error": "In our tests of HSE06 on 19 crystals without moments, the electronic permittivity was typically 2% from the measured one, and at worst 35% too low."}, "notes": ["The indices and the reflectance, at normal incidence, hold well below the gap and above the vibrations, and the polarisability is by Clausius and Mossotti's relation. A single permittivity is a mean over directions, and the single index and the reflectance follow from the mean electronic permittivity. The principal indices are listed lowest first, and the birefringence is their spread.", "Tensors have x along a and y in the plane of a and b, and a Born tensor is that of the atom at its site's listed position, with a row for each direction of the field.", "The structure's stability wasn't tested in HSE06.", "The values leave out spin–orbit coupling.", "The remaining notes are on the crystal's structure and ground state.", "Without spin–orbit coupling, a narrow gap in r²SCAN+rVV10 of a compound of Sb, Te, Hg or Tl can be too wide as well as too narrow.", "With spin–orbit coupling a gap in r²SCAN+rVV10 is usually too narrow, so it needn't be nearer the real one than the gap without."], "caution": "Some of these results are doubtful; see the notes after them.", "values": {"electronic_permittivity": 8.26, "refractive_index": 2.87, "principal_refractive_indices": [2.811, 2.811, 2.995], "birefringence": 0.185, "reflectance_below_the_gap": 0.234, "electronic_polarisability_Å3_per_formula_unit": 36.2, "electronic_permittivity_tensor": [[7.9, 0, 0], [0, 7.9, 0], [0, 0, 8.97]], "born_charges_e": [{"site": "Tl", "mean": 2.34, "tensor": [[3.22, 0, 0], [0, 1.92, 0], [0, 0, 1.86]]}, {"site": "Hg", "mean": 2.48, "tensor": [[1.86, 0, 0], [0, 1.86, 0], [0, 0, 3.71]]}, {"site": "Si", "mean": 2.41, "tensor": [[1.79, 0, 0], [0, 1.79, 0], [0, 0, 3.66]]}, {"site": "Se", "mean": -2.39, "tensor": [[-2.2, -0.11, -0.26], [-0.11, -2.2, -0.26], [0.23, 0.23, -2.78]]}]}, "structure": {"cell": {"a": 7.969, "c": 6.744}, "sites": [["Tl", "4c", 0, 0.5, 0], ["Hg", "2a", 0, 0, 0], ["Si", "2b", 0, 0, 0.5], ["Se", "8i", 0.1627, 0.1627, 0.294]], "relaxed_in": "r²SCAN+rVV10", "starting_structure": "a calculated one from the Materials Project"}, "ground_state": {"method": "r²SCAN+rVV10", "program": "dft", "energy_above_hull_meV_per_atom": 0, "magnetic_order": "none"}, "notes_on_the_results": {"notes": ["Those differ slightly, which adds to the error of any difference between the runs, and can by itself fail a check.", "The field's k-mesh was a little too coarse. So HSE06's response is corrected by two thirds of the change that r²SCAN shows from that mesh to a converged one, since HSE06's electronic permittivity changed by about that share in our tests. Uncorrected, the mean electronic permittivity is 7.98.", "Where the gap without exact exchange is narrow or closed, as it is here, HSE06's electronic permittivity can be far off."]}, "run_times": {"this_property": ["HSE06 single point (8 atoms, 45 k-points): 18 s on 16 vCPUs (AMD EPYC).", "HSE06 DFPT permittivity and Born charges with their ground state (8 atoms, 45 k-points): 11 min on 32 vCPUs (AMD EPYC).", "r²SCAN DFPT permittivity and Born charges with their ground state (8 atoms, 45 k-points): 1.8 min on 4 vCPUs (AMD EPYC).", "r²SCAN DFPT permittivity and Born charges with their ground state (8 atoms, 5×5×5 k-mesh, further k-points of its own for the field's response): 22 s on 16 vCPUs (AMD EPYC).", "Together these used 6.1 vCPU-hours."]}}